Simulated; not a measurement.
{"material": "amorphous Ge₁₈S₈₂", "nominal_atomic_percent": {"Ge": 18.0, "S": 82.0}, "how_its_cells_were_made": "A learned potential (a NEP) cooled 6 melts of about 100 atoms (starting temperature 1200 K) at 0.7 K/ps, under 0.3 GPa, and another, PET-MAD, annealed them. VASP, in r²SCAN+rVV10 without spin, then relaxed each glass's atoms and volume at 0 K. The melts were cooled under a load, which was chosen to bring six trial glasses near their measured densities. So fast a quench leaves more disorder than a real glass has, and the composition may really crystallise or unmix.", "cell": "Number 1 of 6. One cell's values scatter about the glass's.", "atoms_in_the_cell": {"Ge": 18, "S": 82}, "structure": {"method": "A learned potential's quench, last relaxed in r²SCAN+rVV10 by our DFT code.", "cubic_cell_side_angstrom": 14.099, "positions_angstrom": {"Ge": [[9.18, 2.38, 13.57], [11.93, 1.85, 8.11], [4.85, 5.73, 8.54], [9.68, 3.59, 10.37], [13.34, 0.29, 6.13], [12.34, 2.94, 12.47], [2.71, 9.51, 3.53], [6.0, 7.74, 11.34], [11.38, 11.2, 13.75], [4.61, 10.69, 11.41], [5.48, 13.25, 6.73], [3.56, 11.19, 6.3], [11.2, 12.04, 4.72], [3.77, 7.84, 6.24], [8.93, 9.74, 11.74], [11.74, 10.97, 10.46], [4.55, 0.57, 13.21], [1.31, 1.83, 12.79]], "S": [[7.2, 6.11, 3.89], [8.04, 0.78, 0.56], [8.66, 0.16, 4.47], [8.14, 9.69, 4.19], [6.97, 0.19, 8.05], [2.42, 10.28, 11.36], [8.73, 9.41, 7.4], [3.7, 13.13, 0.47], [11.32, 4.62, 11.45], [3.88, 4.99, 3.23], [5.49, 0.15, 4.68], [9.03, 5.38, 4.45], [13.59, 10.44, 9.22], [5.27, 2.46, 0.03], [10.26, 12.21, 6.77], [8.29, 11.12, 10.07], [5.67, 10.19, 13.33], [13.62, 10.81, 1.35], [4.86, 12.75, 10.67], [1.15, 3.09, 3.0], [10.09, 13.41, 3.3], [8.02, 3.09, 11.77], [13.39, 12.59, 4.85], [2.74, 11.59, 4.26], [8.94, 5.02, 8.79], [1.13, 7.15, 2.2], [9.9, 12.35, 10.27], [2.53, 5.97, 6.31], [3.18, 1.46, 11.67], [0.81, 8.35, 3.86], [13.49, 8.38, 8.92], [1.17, 1.47, 5.87], [4.91, 8.27, 13.24], [6.54, 1.81, 1.51], [3.34, 13.1, 7.45], [2.47, 8.42, 10.33], [11.42, 9.89, 4.11], [10.17, 1.6, 9.45], [6.19, 5.41, 0.9], [12.32, 9.37, 0.57], [11.03, 1.25, 13.08], [3.22, 3.06, 3.05], [13.23, 0.05, 8.37], [11.52, 1.57, 5.91], [10.66, 6.09, 8.42], [13.48, 7.37, 10.64], [6.95, 13.15, 3.83], [5.79, 11.06, 6.37], [5.41, 5.67, 10.7], [4.55, 2.45, 7.86], [13.06, 3.8, 8.29], [8.15, 7.65, 11.89], [9.06, 3.39, 3.86], [3.0, 9.6, 1.31], [12.67, 12.07, 12.15], [1.45, 7.08, 11.35], [8.54, 8.32, 5.67], [2.53, 9.45, 7.18], [0.63, 0.19, 0.05], [10.59, 10.29, 7.46], [1.25, 3.87, 13.73], [9.79, 9.56, 2.93], [12.15, 12.35, 1.44], [5.68, 7.4, 7.32], [5.66, 1.35, 9.16], [10.94, 9.02, 11.13], [13.87, 1.97, 11.18], [2.21, 0.16, 1.37], [1.31, 8.54, 0.72], [5.62, 9.38, 9.9], [2.61, 5.75, 8.36], [5.68, 4.07, 7.28], [0.58, 3.21, 4.97], [7.22, 6.85, 1.96], [10.48, 3.33, 2.4], [13.36, 3.83, 0.18], [9.66, 4.18, 0.71], [9.16, 10.99, 13.6], [4.2, 5.78, 1.34], [6.15, 13.56, 12.07], [4.49, 8.35, 4.21], [11.84, 5.0, 7.14]]}}, "density": {"method": "The volume that VASP's r²SCAN+rVV10 gave after the learned potential's quench.", "known_error": "It was about 4% under the measured density in 32 chalcogenide glasses and films.", "g_per_cm3": 2.33}, "thermal_conductivity": {"method": "Calculated by the harmonic theory of Allen and Feldman, in r²SCAN+rVV10 without spin, by our plane-wave PAW DFT code. That relaxed the cell's atoms again at its volume, to 0.003 eV/Å, and found its force constants by perturbation theory, at 300 eV and Γ. They were interpolated to 4×4×4 wavevectors, with the long-ranged forces of the Born charges. A mode's diffusivity sums its couplings to the others by the heat flux, and we gave that sum's delta function a Gaussian's standard deviation of 0.65 meV, which is four spacings of the lower half of the modes. The modes have Bose–Einstein statistics, and the structure is frozen at every temperature. Anharmonicity, the long free paths of sound waves, any electrons' heat and a film's interfaces are left out.", "known_error": "It usually reads low, and it failed its check on changes. For about 35 chalcogenide glasses and films at room temperature, it gave a median of about 0.75 of the measured value, and 0.6 to 1.15 for eight in ten. Most bulk selenides read about 0.7, as did Ge₂Sb₂Te₅, the best-measured film, while one laboratory's films and two Te-rich glasses mostly read high. It followed the changes among bulk Ge–Ga–Se glasses, but among like tellurides it did worse than assuming none. Other temperatures are unchecked, and many such glasses soften or crystallise below 600 K.", "at_300_k_w_per_m_k": 0.156, "along_x_y_and_z_at_300_k_w_per_m_k": [0.181, 0.141, 0.144], "by_temperature_w_per_m_k": {"100 K": 0.13, "150 K": 0.143, "200 K": 0.149, "250 K": 0.153, "300 K": 0.156, "400 K": 0.158, "500 K": 0.16, "600 K": 0.16}}, "dielectric_response": {"method": "Perturbation theory in r²SCAN+rVV10 by our DFT code, on one shifted k-point, with the ions' part from the harmonic modes at Γ. One soft mode can dominate that part in a cell.", "known_error": "These weren't checked against measurements, and defect levels in a quenched cell's gap can inflate them. In 99 chalcogenide cells the electronic constant was a median 6% above that of a method in VASP, and the static one 9%.", "electronic_dielectric_constant": 4.32, "static_dielectric_constant": 5.29, "mean_born_charges_e": {"Ge": 2.37, "S": -0.52}}, "run_times": ["r²SCAN+rVV10 relaxation, perturbation theory with a field and Allen–Feldman sums in our DFT code (100 atoms): 480 s on 16 vCPUs (AMD EPYC)."]}